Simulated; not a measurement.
{"formula": "BaPuCl6", "space_group": "R-3", "property": "effective masses", "method": {"name": "r²SCAN+rVV10 without spin–orbit coupling or phonons, as the bare bands' conductivity masses, averaged over each edge's carriers at 300 K", "program": "The DFT code and BoltzTraP2 26.3.1"}, "notes": ["A carrier's mass is the harmonic mean over directions.", "The distance to the next band is the least at one k-point, among the states within 0.1 eV of the edge.", "A density-of-states mass is that of one band with both spins which would hold as many carriers.", "The moments are held in their order, which a real crystal may have lost at 300 K. Another order, even of nearly the same energy, can halve or double a heavy mass.", "Values are capped at 50 mₑ. A heavier mass is only rough, and the interpolation's noise can make it far too light.", "In reality an actinide's 5f bands are much changed by spin–orbit coupling and by correlation, which are left out, so the figures for any edge that is made of them are only a rough guide.", "Coordinates of k are in the reciprocal axes of the conventional cell.", "The remaining notes are on the crystal's structure and ground state.", "A partly filled 5f shell has several states in r²SCAN, and a calculation can end in one that is up to 0.1 eV per atom above the lowest, with another gap and another ranking of the magnetic orders.", "r²SCAN puts the filled 5f levels of plutonium too high and the empty ones too low, so the real gap may be much wider than r²SCAN's, as it was by 1.5 to 2 eV in our tests of three dioxides.", "r²SCAN+rVV10 can choose the wrong magnetic order, or give one to a crystal that really has none."], "caution": "Some of these results are doubtful; see the notes after them.", "values": {"electron_mass_mₑ": 39, "electron_masses_by_direction_mₑ": {"in the ab plane": "over 50", "along c": 23}, "electron_density_of_states_mass_mₑ": 9.5, "effective_density_of_conduction_states_at_300_K_per_cm3": 7.4e+20, "conduction_bottom_at": "zone-boundary point k = (0, 0, 1.5)", "distance_to_the_next_conduction_band_of_its_spin_eV": 0.32, "distance_to_the_conduction_bottom_of_the_other_spin_eV": 1.04, "hole_mass_mₑ": 10, "hole_masses_by_direction_mₑ": {"in the ab plane": 25, "along c": 4.8}, "hole_density_of_states_mass_mₑ": 6.4, "effective_density_of_valence_states_at_300_K_per_cm3": 4e+20, "valence_top_at": "Γ", "distance_to_the_next_valence_band_of_its_spin_eV": 0.15, "distance_to_the_valence_top_of_the_other_spin_eV": 0.67}, "structure": {"cell": {"a": 6.695, "c": 19.609}, "sites": [["Ba", "3a", 0, 0, 0], ["Pu", "3b", 0, 0, 0.5], ["Cl", "18f", -0.0002, 0.3814, 0.0878]], "relaxed_in": "r²SCAN+rVV10", "starting_structure": "a calculated one from the Open Quantum Materials Database"}, "ground_state": {"method": "r²SCAN+rVV10", "program": "dft", "energy_above_hull_meV_per_atom": 56, "magnetic_order": "ferromagnetic", "kind_of_order_is_decided_in_this_method": false}, "notes_on_the_results": {"notes": ["Electrons, whose edge lies at the zone-boundary point k = (0, 0, 1.5): 60 mₑ in the ab plane and 22.8 along c, with a harmonic mean of 39.0. Their density-of-states mass, that of one band with both spins which would hold as many carriers as all their valleys do, is 9.53 mₑ. At the edge's own wavevector, the next band of its spin lies 0.42 eV higher. Among the states within 0.1 eV of the edge, that vertical distance falls to about 0.32 eV. The other spin's edge lies about 1.04 eV higher.", "The gap of these bands, 1.19 eV, is well under HSE06's, 2.82, so their edges may be other states than the real ones, or have other shapes.", "The remaining notes are on the crystal's structure and ground state.", "The ground state's moments on plutonium are the spins alone, without the orbital moments that spin–orbit coupling brings. The real moments on plutonium, and their order, may be quite different, or they may vanish.", "The magnetic order is undecided, since the lowest states are too close to rank with confidence.", "The gap depends on the order: in r²SCAN+rVV10 and on the same k-points, another state, with opposed spins and no net moment, has a gap that is 0.10 eV wider."], "on_the_method": {"known_error": "We have no test on magnets or on bands as narrow as its electrons' and holes', whose masses depend strongly on the functional, and whose real carriers often hop as small polarons."}}, "run_times": {"this_property": ["r²SCAN+rVV10 single point with band energies, 5 runs (8 atoms, 196 k-points, spin-polarised): from 25 s (bands at 3 k-points) to 63 s (bands at 320 k-points) on 16 vCPUs, summing to 3.8 min.", "BoltzTraP2, band interpolation and Boltzmann transport (8 atoms, 6 bands, 179 irreducible k-points): 5 s on 4 vCPUs (AMD EPYC).", "Together these used 61 vCPU-minutes."]}}